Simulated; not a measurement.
{"formula": "Au2SbS2", "space_group": "C2/m", "property": "relaxed structure and formation energy", "method": {"name": "r²SCAN+rVV10", "program": "our DFT code", "known_error": "On compounds with a large volume per atom in our tests, it missed measured formation enthalpies by 0.06 eV per atom and volumes by 1.7% on average. Its competing phases and elements may have used one too. Put on one zero, their energies agreed within 0.13 meV per atom in nine of ten, but about one magnetic run in fifty ended in another state."}, "notes": ["The values with spin–orbit coupling rest on a further run, with no atom moved. All the others leave it out. In our tests on six compounds, our DFT code and VASP differed by 0.01 eV per atom on average in the coupling's effect on the formation energy.", "The hull is built from a list of measured and predicted phases of these elements, in the same method. Most of those were relaxed by a learned potential and then loosely by DFT, which in a few left the potential's cell as it was.", "In our tests the cohesive energies of 22 transition metals missed by 0.4 eV per atom on average, and a compound carries its elements' errors in proportion.", "A label such as Au1 counts that element's sites, in the structure's order.", "The formation energy is relative to fcc Au, rhombohedral Sb and orthorhombic S₈.", "Our list of phases has no other structure of this formula, so none was compared.", "Without spin–orbit coupling, a narrow gap in r²SCAN+rVV10 of a compound of Sb, Te, Hg or Tl can be too wide as well as too narrow."], "structure": {"cell": {"a": 6.506, "b": 14.528, "c": 5.139, "beta": 94.18}, "sites": [["Au", "4e", 0.25, 0.25, 0], ["Au", "4h", 0, 0.1323, 0.5], ["Sb", "4i", 0.2101, 0, 0.9407], ["S", "8j", 0.2046, 0.3746, 0.7256]], "relaxed_in": "r²SCAN+rVV10", "before_relaxation": {"source": "a calculated one, made by putting other elements into a structure from the Materials Project or the Crystallography Open Database and relaxing it with the learned potential PET-OMat", "space_group": "C2/m", "cell": {"a": 7.084, "b": 14.584, "c": 5.158, "beta": 96.88}, "sites": [["Au", "4e", 0.25, 0.25, 0], ["Au", "4h", 0, 0.1347, 0.5], ["Sb", "4i", 0.1957, 0, 0.9505], ["S", "8j", 0.2264, 0.3725, 0.7125]]}}, "values": {"formation_energy_eV_per_atom": -0.144, "energy_above_hull_meV_per_atom": 34, "cohesive_energy_eV_per_atom": 3.46, "band_gap_eV": 0.77, "gap_is_direct": false, "least_direct_gap_eV": 1.23, "density_g_per_cm3": 7.95, "volume_Å3_per_atom": 24.22, "magnetic_order": "none", "formation_energy_with_spin_orbit_eV_per_atom": -0.129, "band_gap_with_spin_orbit_eV": 0.7, "least_direct_gap_with_spin_orbit_eV": 1.23, "dimensions_of_bonding": 3, "is_polar": false, "nearest_neighbours_Å": {"Au–S": 2.3, "Sb–S": 2.53}, "neighbours": {"Au1": "2 S at 2.30 Å (180° apart)", "Au2": "2 S at 2.32 Å (175° apart) and 2 Sb at 3.20 Å", "Sb": "2 S at 2.53 Å (92° apart), 1 Sb at 2.84 Å and 2 Au at 3.20 Å", "S": "2 Au at 2.30 and 2.32 Å and 1 Sb at 2.53 Å"}, "shortest_distances_of_other_pairs_Å": {"Au–Au": 3.25}, "lowest_mixture_of_other_formulas": [{"formula": "Au3SbS3", "space_group": "R3c", "share_of_atoms": 0.467, "formation_energy_eV_per_atom": -0.152, "structure_is_by_analogy": true}, {"formula": "Sb2S3", "space_group": "Pnma", "share_of_atoms": 0.333, "formation_energy_eV_per_atom": -0.319, "structure_is_from": "the Materials Project"}, {"formula": "Au", "share_of_atoms": 0.2}], "energy_above_that_mixture_meV_per_atom": 34}, "notes_on_the_results": {"notes": ["DFT reaches this structure both by itself and after a learned potential has taken the relaxation's first steps. No distortion of lower symmetry was looked for, except any that an order of spins or orbitals brings, so the crystal may be unstable against one.", "No moments survive from a start with parallel spins.", "The band gap is indirect, from the zone-boundary point k = (0, 0, 0.5) to a point near k = (0.49, 0.1, −0.49). The least direct gap lies at a point near k = (0.46, 0.13, −0.49). Here k is in the reciprocal axes of the conventional cell."]}, "run_times": {"relaxation_and_ground_state": ["Our DFT code, r²SCAN+rVV10 single point, 3 runs (10 atoms): from 14 s to 16 s (both of those: 45 k-points, spin-polarised) on 4 vCPUs (AMD EPYC), summing to 45 s.", "Our DFT code, r²SCAN+rVV10 single point (10 atoms, 162 k-points): 13 s on 16 vCPUs (AMD EPYC).", "Our DFT code, r²SCAN+rVV10 relaxation (10 atoms, 45 k-points, 8 steps): 10 s on 16 vCPUs (AMD EPYC).", "Our DFT code, r²SCAN+rVV10 relaxation, 2 runs (10 atoms, 24 k-points): 13 s (2 steps) and 15 s (8 steps) on 4 vCPUs (AMD EPYC).", "Our DFT code, r²SCAN+rVV10 single point with band energies, 2 runs (10 atoms, 90 k-points): 8 s (bands at 45 k-points) and 16 s (bands at 170 k-points) on 16 vCPUs (AMD EPYC).", "Our DFT code, r²SCAN+rVV10 single point with band energies, 2 runs (10 atoms, 90 k-points): 18 s (bands at 15 k-points) and 20 s (bands at 28 k-points) on 4 vCPUs (AMD EPYC).", "Our DFT code, r²SCAN+rVV10+SOC single point with band energies (10 atoms, 48 k-points, bands at 13 k-points): 11 s on 16 vCPUs (AMD EPYC).", "Together these used 23 vCPU-minutes."]}}